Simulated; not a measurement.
{"step": "Ti(N(CH3)2)(Cp)* → Ti(N(CH3)2)* + (Cp)*", "abbreviations": {"Cp": "cyclopentadienyl, C5H5"}, "face": "TiSi(210)", "about": "Part of a network of reactions for the thermal atomic layer deposition of TiSi on itself. The slab was cut from the crystal at rev-vdW-DF2's lattice (a = 6.520, b = 3.632, c = 4.994 Å), and is 8.2 Å thick, with its lowest 56% of atoms held and Si outermost. In rev-vdW-DF2 it had the lowest surface energy of 38 endings of 9 low-index faces that aren't polar, each in its smallest cell, at chemical potentials midway between those of the film's equilibria with its two neighbouring solids. In rev-vdW-DF2's tests of this slab with Cl, CO and an adatom, a finer k-mesh than the energies' moved an energy of adsorption by up to 0.005 eV (0.3%), a wider cell (where the site was the same) by 0.006 eV (0.4%), and more held layers by 0.03 eV (1.6%), where the percentages are of those energies' mean size.", "method": "Plane-wave PAW DFT in our DFT code. rev-vdW-DF2 made the structures and vibrations, from starts that learned potentials proposed, and r²SCAN+rVV10, optB88-vdW and RPBE are single points on those structures. optB88-vdW is close kin to rev-vdW-DF2, so their agreement shows little, and RPBE has no dispersion, so it binds large fragments too weakly. A star marks what is adsorbed. Each fragment is alone in its cell on a clean face, where a film that grows is crowded and rough. Energies are electronic, with no zero-point energy unless they say so. The slab is Ti32Si32, with its lowest 36 atoms held, in a cell of 0.97 nm² by 25 Å, with a dipole correction. Its k-mesh is 2×2 shifted for structures and 3×3 shifted for energies, which are extrapolated from a Gaussian smearing of 0.2 eV. Each energy had a search for lower electronic states. rev-vdW-DF2's also tested for a magnet, and the other methods have spin only where it found one. Wavenumbers are with the slab held still, so by the reduced mass the stretch of a bond to one of its atoms is too low, by up to about half where that atom is much the lighter. Reactants and products are each at their lowest found, and apart, from runs that aren't among those timed here. Atoms count as bonded within 1.22 times the sum of their covalent radii plus 0.1 Å, and hollows of different stacking aren't told apart.", "search": "The learned potential PET-MAD began 32 scans, and refined the lowest. Another learned potential climbed from 32 copies of the lowest tops. DFT tried 4 of the lowest paths, and a lower one may exist. Moves between sites and conformers are taken to be faster than the step. One calculator jumped between all these structures, which is the likely cause of any warning on its trajectory's energy.", "known_errors": ["Against 15 barriers of small molecules on Ru, Rh, Ir and NiAl, derived from measurements (three are those of functionals that match molecular beams, one of them RPBE), the mean absolute error was 0.41 eV (46% of the mean size) in rev-vdW-DF2, 0.50 (55%) in r²SCAN+rVV10, 0.35 (39%) in optB88-vdW and 0.16 (18%) in RPBE. On average rev-vdW-DF2 put the 7 from the gas 0.56 eV (77%) too low, the 5 splittings on the surface 0.29 eV (31%) too low and the 3 recombinations 0.28 eV (22%) too high. In rev-vdW-DF2, 29 differences between them of over 0.2 eV (0.87 on average) were 58% off, and 86% had the right sign. So rev-vdW-DF2 missed our pass mark (0.2 eV and 25%, with differences under 50% off and 85% right in sign). RPBE met it. Trends between faces are barely tested. No measured case had a halogen, a precursor or a large ligand, or was on Mo or a silicide.", "In all 26 whole reactions that were checked against tabulated enthalpies (of metal halides, carbonyls and RuO₄), all four methods put the way from the gaseous precursor to the film too far uphill, by a mean 1.6 to 1.9 eV a molecule (47% to 57% of the mean size). Their spread doesn't show this error, and how it's shared among the steps is unknown.", "A random 162 steps were searched again on PET-MAD alone, about three times as hard and from another seed. In rev-vdW-DF2 its top was over 0.1 eV lower (about 14% of a typical barrier) in 24, and that much higher in 11. Only 10 of the lower ones were converged saddles that lead to the products, and those were at most 0.5 eV lower.", "As a test of the program alone, VASP made r²SCAN+rVV10 single points on the same structures for 1099 steps of smaller fragments without spin. Its barriers differed from our DFT code's by a mean 0.004 eV (0.6% of their mean size), and by at most 0.03."], "outcome": "The top is a saddle that was converged on DFT's forces, with a negative curvature along its mode. DFT relaxations from its two sides gave the structures before and after it. Those could stop at 0.05 eV/Å, so either may be a shelf and no true minimum.", "top_above_the_reactants_eV": {"rev-vdW-DF2": 2.16, "r²SCAN+rVV10": 2.27, "optB88-vdW": 2.11, "RPBE": 2.14, "range": "0.16 eV, 7% of their mean size (0.16 eV without RPBE)"}, "reaction_energy_eV": {"rev-vdW-DF2": 1.4, "r²SCAN+rVV10": 1.48, "optB88-vdW": 1.38, "RPBE": 1.35, "range": "0.13 eV, 9% of their mean size (0.10 eV without RPBE)", "signs": "agree"}, "rates": {"about": "By transition-state theory, at kT/h over the highest in free energy of the top and the two sides, with no tunnelling, diffusion or count of equivalent paths. Where two fragments meet, a constant is per site, and is to be multiplied by both coverages. The adsorbate's atoms vibrate harmonically on a rigid slab, with imaginary modes and those under 50 cm⁻¹ raised to that, which understates the entropy of what is loosely bound.", "°C": [200, 300, 400], "forward": {"rev-vdW-DF2_zero_point_change_to_the_top_eV": -0.08, "rev-vdW-DF2_prefactor_over_the_top_at_300_°C_per_s": "1.6e+13", "log10_rate_constant_per_s": {"rev-vdW-DF2": [-9.1, -5.1, -2.4], "r²SCAN+rVV10": [-10.2, -6.0, -3.1], "optB88-vdW": [-8.6, -4.7, -2.0], "RPBE": [-8.9, -5.0, -2.2], "range": [1.6, 1.3, 1.1], "range_without_RPBE": [1.6, 1.3, 1.1]}}, "backward": {"rev-vdW-DF2_zero_point_change_to_the_top_eV": -0.06, "rev-vdW-DF2_prefactor_over_the_top_at_300_°C_per_s": "2.6e+12", "log10_rate_constant_per_s": {"rev-vdW-DF2": [4.9, 6.2, 7.2], "r²SCAN+rVV10": [4.7, 6.1, 7.0], "optB88-vdW": [5.2, 6.5, 7.4], "RPBE": [4.6, 6.0, 6.9], "range": [0.6, 0.5, 0.5], "range_without_RPBE": [0.5, 0.4, 0.4]}}}, "in_rev-vdW-DF2": {"apart": {"Ti(N(CH3)2)(Cp)*": "Ti to 2 Si and 3 Ti; N to 1 Ti", "Ti(N(CH3)2)*": "Ti to 3 Si and 2 Ti; N to 1 Ti", "(Cp)*": "C to 1 Ti (×5)"}, "along_the_path": {"before": {"eV_against_the_top_on_the_structures_mesh": -2.05, "parting_Ti1–C13_Å": 2.35, "bonded": "Ti to 3 Si and 2 Ti; N to 1 Ti"}, "top": {"eV_against_the_top_on_the_structures_mesh": 0.0, "parting_Ti1–C13_Å": 3.43, "bonded": "Ti to 2 Si and 3 Ti; N to 1 Ti; C to 1 Ti (×2)"}, "after": {"eV_against_the_top_on_the_structures_mesh": -0.65, "parting_Ti1–C13_Å": 4.05, "bonded": "Ti to 2 Si and 3 Ti; N to 1 Ti; C to 1 Ti (×5)"}}, "at_the_top": {"bonds_to_the_slab_Å": {"Ti1–Si(s)": [2.38, 2.68], "Ti1–Ti(s)": [2.88, 2.94, 3.02], "N6–Ti(s)": [2.21], "C17–Ti(s)": [2.42], "C19–Ti(s)": [2.47]}, "own_bonds_Å": {"Ti1–N6": 2.05, "C2–N6": 1.47, "Ti1–C7": 2.46, "N6–C7": 1.47, "Ti1–H9": 2.14, "C11–C13": 1.41, "C13–C15": 1.41, "C15–C17": 1.43, "C11–C19": 1.42, "C17–C19": 1.43}, "bader_charge_e": -0.09, "bader_charges_e": {"Ti1": 1.05, "C2": 0.31, "N6": -1.16, "C7": 0.24, "C11": -0.07, "C13": -0.08, "C15": -0.08, "C17": -0.21, "C19": -0.19}, "work_function_eV": {"clean": 4.59, "with_it": 3.76}, "d_band_centre_of_the_bonded_atoms_when_clean_eV": 1.02, "moment_of_the_cell_μB": 0.43, "largest_move_of_a_slab_atom_Å": 0.4, "wavenumbers_cm-1": "60i 55 77 84 100 111 119 133 170 180 219 230 253 261 275 312 419 507 574 583 699 715 731 806 814 817 842 870 992 996 1020 1032 1045 1052 1090 1114 1117 1177 1233 1322 1339 1342 1386 1400 1410 1420 1424 1445 1497 2611 2876 2890 2930 2946 3020 3045 3110 3118 3122 3137", "structure_Å": "Ti1 0.00 0.00 1.29; C2 0.40 -2.71 2.87; H3 0.04 -2.27 3.82; H4 1.17 -3.46 3.12; H5 -0.43 -3.23 2.38; N6 0.95 -1.68 1.97; C7 1.82 -0.78 2.74; H8 2.88 -1.11 2.76; H9 1.90 0.23 2.24; H10 1.47 -0.65 3.78; C11 -3.85 0.03 2.79; H12 -3.73 1.10 2.97; C13 -2.85 -0.96 2.93; H14 -1.83 -0.80 3.28; C15 -3.40 -2.20 2.55; H16 -2.89 -3.16 2.52; C17 -4.78 -2.00 2.23; H18 -5.51 -2.79 2.11; C19 -5.05 -0.60 2.37; H20 -6.02 -0.12 2.35; Si(s) -0.27 -0.34 -1.05; Ti(s) 2.00 0.88 -0.80; Ti(s) 1.32 -2.10 -0.17; Ti(s) -0.83 2.22 -0.45; Si(s) -2.36 0.21 0.03; Ti(s) -4.62 -1.11 -0.02"}}, "run_times": ["a search for a fragment's poses with the learned potential PET-MAD (84 atoms): 781 s on 16 vCPUs (Intel Xeon).", "a search for a step's saddles with the learned potential PET-MAD (84 atoms): 2,064 s on 16 vCPUs (AMD EPYC).", "rev-vdW-DF2 search for a saddle and its ends in our DFT code, with the learned potential PET-MAD choosing the steps, 2 runs (84 atoms): 1,191 to 1,988 s each on 16 vCPUs (Intel Xeon).", "rev-vdW-DF2 relaxation of a slab in our DFT code (64 atoms): 52 s on 16 vCPUs (Intel Xeon).", "rev-vdW-DF2 single point on a slab in our DFT code, with a search for lower electronic states, 3 runs (64 to 84 atoms): 60 to 516 s each on 16 vCPUs (AMD EPYC, Intel Xeon).", "r²SCAN+rVV10 single point on a slab in our DFT code, with a search for lower electronic states, 2 runs (64 to 84 atoms): 346 to 457 s each on 16 vCPUs (AMD EPYC, Intel Xeon).", "optB88-vdW single point on a slab in our DFT code, with a search for lower electronic states, 2 runs (64 to 84 atoms): 72 to 251 s each on 16 vCPUs (AMD EPYC, Intel Xeon).", "RPBE single point on a slab in our DFT code, with a search for lower electronic states, 2 runs (64 to 84 atoms): 32 to 494 s each on 16 vCPUs (Intel Xeon).", "searches for saddles and their ends with a learned potential, and not DFT (84 atoms): 43 s on one shared H100.", "rev-vdW-DF2 force constants of an adsorbate by finite differences in our DFT code, 4 runs (84 atoms): 534 to 1,617 s each on 16 vCPUs (AMD EPYC, Intel Xeon)."]}